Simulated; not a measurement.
{"formula": "Cs3Ca2At2Cl5", "space_group": "I4/mmm", "property": "relaxed structure and formation energy", "method": {"name": "r²SCAN+rVV10", "program": "our DFT code", "known_error": "On compounds with a large volume per atom in our tests, it missed measured formation enthalpies by 0.06 eV per atom and volumes by 1.7% on average."}, "notes": ["A learned potential took the relaxation's first steps, and DFT finished it. No distortion of lower symmetry was looked for, except any that an order of spins or orbitals brings, so the crystal may be unstable against one.", "The values with spin–orbit coupling rest on a further run, with no atom moved. All the others leave it out. In our tests on six compounds, our DFT code and VASP differed by 0.01 eV per atom on average in the coupling's effect on the formation energy.", "The hull is built from a list of measured and predicted phases of these elements, in the same method. Most of those were relaxed by a learned potential and then loosely by DFT, which in a few left the potential's cell as it was.", "A label such as Cs1 counts that element's sites, in the structure's order.", "Our list of phases has no other structure of this formula, so none was compared.", "Nearly all the compounds of At from which the hull is built are copies of like elements' compounds, so a missing competing phase is likelier than usual.", "Spin–orbit coupling, left out unless a result names it, is strong in At. In our r²SCAN tests it raised four astatides' formation energies by 0.2 eV per At atom, lowered KAtF₄'s by as much, and narrowed the astatides' gaps by up to 0.9 eV.", "Astatine has no stable isotope, so this crystal is radioactive.", "The gap in r²SCAN+rVV10 is typically 20 to 30% too narrow, by our tests.", "With spin–orbit coupling a gap in r²SCAN+rVV10 is usually too narrow, so it needn't be nearer the real one than the gap without."], "values": {"formation_energy_eV_per_atom": -2.371, "energy_above_hull_meV_per_atom": 0, "band_gap_eV": 4.4, "gap_is_direct": true, "least_direct_gap_eV": 4.4, "density_g_per_cm3": 4.08, "volume_Å3_per_atom": 36.48, "magnetic_order": "none", "formation_energy_with_spin_orbit_eV_per_atom": -2.333, "band_gap_with_spin_orbit_eV": 3.6, "least_direct_gap_with_spin_orbit_eV": 3.6, "dimensions_of_bonding": 3, "is_polar": false, "nearest_neighbours_Å": {"Ca–Cl": 2.69, "Ca–At": 3.21, "Cs–Cl": 3.67}, "neighbours": {"Cs1": "12 Cl (8 at 3.76 and 4 at 3.84 Å) [CsCl₁₂ cuboctahedron]", "Cs2": "4 Cl at 3.67 Å and 5 At (1 at 3.91 and 4 at 3.92 Å)", "Ca": "5 Cl (1 at 2.69 and 4 at 2.71 Å) and 1 At at 3.21 Å [CaCl₅At octahedron]", "At": "1 Ca at 3.21 Å and 5 Cs (1 at 3.91 and 4 at 3.92 Å)", "Cl1": "2 Ca at 2.69 Å (180° apart) and 4 Cs at 3.84 Å", "Cl2": "2 Ca at 2.71 Å (176° apart) and 4 Cs (2 at 3.67 and 2 at 3.76 Å)"}, "lowest_mixture_of_other_formulas": [{"formula": "Cs2CaAt2Cl2", "space_group": "I4/mmm", "share_of_atoms": 0.583, "formation_energy_eV_per_atom": -2.141, "structure_is_by_analogy": true}, {"formula": "CsCaCl3", "space_group": "Pm-3m", "share_of_atoms": 0.417, "formation_energy_eV_per_atom": -2.691, "structure_is_from": "the Materials Project"}], "energy_above_that_mixture_meV_per_atom": -1}, "structure": {"cell": {"a": 5.424, "c": 29.764}, "sites": [["Cs", "2a", 0, 0, 0], ["Cs", "4e", 0, 0, 0.1704], ["Ca", "4e", 0, 0, 0.4097], ["At", "4e", 0, 0, 0.3019], ["Cl", "2b", 0, 0, 0.5], ["Cl", "8g", 0, 0.5, 0.0875]], "relaxed_in": "r²SCAN+rVV10", "before_relaxation": {"source": "a guess, made by putting other elements into another crystal's structure, with its cell estimated from like compounds, by learned potentials and a fit to DFT's volumes", "space_group": "I4/mmm", "cell": {"a": 5.474, "c": 30.131}, "sites": [["Cs", "2a", 0, 0, 0], ["Cs", "4e", 0, 0, 0.1661], ["Ca", "4e", 0, 0, 0.4102], ["At", "4e", 0, 0, 0.3017], ["Cl", "2b", 0, 0, 0.5], ["Cl", "8g", 0, 0.5, 0.0872]]}}, "notes_on_the_results": {"notes": ["Through its 5 Cl, Ca shares corners with 5 Ca (Ca–Cl–Ca 176 to 180°). That count leaves out Cs and At.", "The formation energy is relative to bcc Cs, fcc Ca, solid At₂ (a calculated form, as the solid has never been made) and Cl₂ molecules.", "The relaxed crystal is itself among the listed phases, one built by analogy with a form of Cs₃Ca₂I₂Cl₅.", "No moments survive from a start with parallel spins.", "The band gap is direct, at Γ."]}, "run_times": {"relaxation_and_ground_state": ["The learned potential PET-MAD, first guess at the structure, which DFT may not use (12 atoms): 10 s on 4 vCPUs (AMD EPYC).", "Our DFT code, r²SCAN+rVV10 single point, 2 runs (12 atoms, 25 k-points): 21 s and 55 s (spin-polarised) on 4 vCPUs (Intel Xeon).", "Our DFT code, r²SCAN+rVV10 relaxation (12 atoms, 25 k-points, 12 steps): 2.9 min on 4 vCPUs (Intel Xeon).", "Our DFT code, r²SCAN+rVV10 relaxation (12 atoms, 100 k-points, 2 steps): 26 s on 16 vCPUs (Intel Xeon).", "Our DFT code, r²SCAN+rVV10 single point with band energies (12 atoms, 25 k-points, bands at 29 k-points): 15 s on 16 vCPUs (Intel Xeon).", "Our DFT code, r²SCAN+rVV10 single point with band energies (12 atoms, 25 k-points, bands at 3 k-points): 21 s on 4 vCPUs (Intel Xeon).", "Our DFT code, r²SCAN+rVV10+SOC single point with band energies, 2 runs (12 atoms, 25 k-points): 62 s (bands at 7 k-points) and 2.1 min (with a search for the band edges over many further k-points) on 16 vCPUs (Intel Xeon).", "Together these used 79 vCPU-minutes."]}}